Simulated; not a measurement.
{"formula": "EuPd2P2", "space_group": "I4/mmm", "property": "band gap", "method": {"name": "HSE06, without phonons or spin–orbit coupling", "program": "our DFT code", "known_error": "In our tests HSE06 closed several narrow gaps, of up to 0.3 eV, and an optical one of 0.75 eV. A zero can also be false where the real crystal has a lower symmetry."}, "notes": ["The run keeps the crystal's symmetry, so it could miss a gap that needs orbitals or charges to order.", "The remaining notes are on the crystal's structure and ground state.", "r²SCAN puts Eu's filled 4f levels too high, which narrows the gap of a compound of divalent Eu or closes it, and its volume can be 5% too small.", "r²SCAN can choose the wrong magnetic order in a metal."], "caution": "The crystal's structure or ground state is in some doubt; see the notes after the results.", "values": {"band_gap_eV": 0.0}, "structure": {"cell": {"a": 4.176, "c": 9.816}, "sites": [["Eu", "2a", 0, 0, 0], ["Pd", "4d", 0, 0.5, 0.25], ["P", "4e", 0, 0, 0.3876]], "relaxed_in": "r²SCAN", "starting_structure": "a calculated one from the Materials Project"}, "ground_state": {"method": "r²SCAN", "program": "our DFT code", "energy_above_hull_meV_per_atom": 0, "band_gap_eV": 0.0, "magnetic_order": "antiferromagnetic"}, "repeats": [{"of": "relaxation and ground state", "report": ["VASP relaxed EuPd₂P₂ again in r²SCAN, from our DFT code's structure but with its own starting spins, with VASP's own PAW files and energies of the elements. Our DFT code's values are in brackets.", "It has space group I4/mmm, with a = 4.170 Å (4.176 Å), c = 9.816 Å (9.816 Å), and no atom shifted by more than 0.001 Å within the cell.", "Formation energy: −0.986 eV per atom (−0.985).", "Volume: 17.07 Å³ per atom (17.12).", "Gap in HSE06: 0.00 eV (0.00).", "Gap in r²SCAN: 0.00 eV (0.00).", "Net moment: 0.00 μB per formula unit (0.00).", "Largest site moment: 6.70 μB (6.72).", "Magnetism: antiferromagnetic, with no net moment. Spins are opposed in half of the Eu–Eu pairs at 4.17 Å and in half at 5.73 Å. The spins form alternating (101) layers, 3.8 Å apart. The moments within atomic spheres, whose radii are about 0.4 of each atom's shortest bond and so grow with it, are Eu ±6.70 μB.", "This is the lowest state found from six collinear starts. On the structure relaxed from parallel spins, rougher runs with fewer k-points give the states these energies in meV per Eu, by the share of Eu–Eu pairs that are opposed: this order (half at 4.18 Å and half at 5.72 Å), −13.8; none at 4.18 Å and all at 5.72 Å, −10.9; 1/4 at 4.18 Å and 3/4 at 5.72 Å, −9.0; half at 4.18 Å and 3/4 at 5.72 Å, −8.6; all at 4.18 Å and half at 5.72 Å, −0.8; parallel, 0. With each relaxed and with the full k-points, this state lies 13.9 meV per Eu below parallel spins."], "run_times": {"this_calculation": ["The learned potential PET-OMat, finite-difference Hessian to precondition DFT's relaxation, 4 runs: from 9 s (10 atoms) to 12 s (5 atoms) on 4 vCPUs (Intel Xeon), summing to 39 s.", "Our DFT code, HSE06 single point with band energies (10 atoms, 15 k-points, bands at 3 k-points, spin-polarised): 63 s on 16 vCPUs (AMD EPYC)."]}}], "notes_on_the_results": {"notes": ["The remaining notes are on the crystal's structure and ground state.", "Learned potentials relaxed some other structures of this formula and put them higher, and DFT didn't calculate them, so one may still be lower."]}, "run_times": {"this_property": ["Our DFT code, HSE06 single point with band energies, 2 runs (10 atoms, 108 k-points, bands at 8 k-points, spin-polarised): 6.1 to 7.4 min each on 16 vCPUs (AMD EPYC).", "Our DFT code, PBEsol+U single point, 2 runs (10 atoms, 25 k-points, spin-polarised): 5 to 7 s each on 4 vCPUs (AMD EPYC).", "Our DFT code, PBEsol+U search for the lowest filling of the orbitals (10 atoms, 25 k-points, spin-polarised, light settings): 16 s on 4 vCPUs (AMD EPYC).", "Together these used 3.6 vCPU-hours."]}}